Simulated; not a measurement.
{"formula": "BaLuAgSe3", "space_group": "Cmcm", "property": "effective masses", "method": {"name": "r²SCAN+rVV10 without spin–orbit coupling or phonons, as the bare bands' conductivity masses, averaged over each edge's carriers at 300 K", "program": "The DFT code and BoltzTraP2 26.3.1", "known_error": "In our tests against HSE06 with spin–orbit coupling, r²SCAN's mean masses were 8% off for the electrons of 12 semiconductors and 13% off for the holes of nine, which were mostly too light."}, "notes": ["A carrier's mass is the harmonic mean over directions.", "The distance to the next band is the least at one k-point, among the states within 0.1 eV of the edge.", "Coordinates of k are in the reciprocal axes of the conventional cell.", "The remaining notes are on the crystal's structure and ground state.", "r²SCAN+rVV10 puts Cu's and Ag's filled d levels too high, so such a compound's gap is typically 0.6 to 1.1 eV too narrow, and can close."], "values": {"electron_mass_mₑ": 0.61, "electron_masses_by_direction_mₑ": {"along a": 0.35, "along b": 0.96, "along c": 1.0}, "electron_density_of_states_mass_mₑ": 0.69, "effective_density_of_conduction_states_at_300_K_per_cm3": 1.4e+19, "conduction_bottom_at": "zone-boundary point k = (0, 1, 0)", "distance_to_the_next_conduction_band_eV": 0.36, "hole_mass_mₑ": 0.63, "hole_masses_by_direction_mₑ": {"along a": 0.35, "along c": 0.9, "along b": 1.2}, "hole_density_of_states_mass_mₑ": 0.69, "effective_density_of_valence_states_at_300_K_per_cm3": 1.4e+19, "valence_top_at": "Γ", "distance_to_the_next_valence_band_eV": 0.01}, "structure": {"cell": {"a": 4.207, "b": 14.047, "c": 10.558}, "sites": [["Ag", "4c", 0, 0.4665, 0.25], ["Ba", "4c", 0, 0.7508, 0.25], ["Lu", "4a", 0, 0, 0], ["Se", "4c", 0, 0.0773, 0.25], ["Se", "8f", 0, 0.3647, 0.0452]], "relaxed_in": "r²SCAN+rVV10", "starting_structure": "a calculated one, made by putting other elements into a structure from the Materials Project or the Crystallography Open Database and relaxing it with the learned potential PET-OMat"}, "ground_state": {"method": "r²SCAN+rVV10", "program": "dft", "energy_above_hull_meV_per_atom": 0, "magnetic_order": "none"}, "run_times": {"this_property": ["r²SCAN+rVV10 single point with band energies, 6 runs (12 atoms, 48 k-points): from 19 s (bands at 248 k-points) to 41 s (bands at 320 k-points) on 16 vCPUs (Intel Xeon), summing to 3.0 min.", "BoltzTraP2, band interpolation and Boltzmann transport (12 atoms, 6 bands, 517 irreducible k-points): 15 s on 4 vCPUs (AMD EPYC).", "Together these used 48 vCPU-minutes."]}}